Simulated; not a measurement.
{"formula": "SrAgF4", "space_group": "I4_1/a", "property": "effective masses", "method": {"name": "r²SCAN without spin–orbit coupling or phonons, as the bare bands' conductivity masses, averaged over each edge's carriers at 300 K", "program": "The DFT code and BoltzTraP2 26.3.1"}, "notes": ["A carrier's mass is the harmonic mean over directions.", "The distance to the next band is the least at one k-point, among the states within 0.1 eV of the edge.", "The moments are held in their order, which a real crystal may have lost at 300 K. Another order, even of nearly the same energy, can halve or double a heavy mass.", "Values are capped at 50 mₑ. A heavier mass is only rough, and the interpolation's noise can make it far too light.", "Coordinates of k are in the reciprocal axes of the conventional cell.", "The remaining notes are on the crystal's structure and ground state.", "r²SCAN can choose the wrong magnetic order, or give one to a crystal that really has none."], "caution": "Some of these results are doubtful; see the notes after them.", "values": {"electron_mass_mₑ": 8.1, "electron_masses_by_direction_mₑ": {"in the ab plane": 5.8, "along c": 41}, "electron_density_of_states_mass_mₑ": 6.9, "effective_density_of_conduction_states_at_300_K_per_cm3": 4.6e+20, "conduction_bottom_at": "zone-boundary point k = (0, 0, 1)", "distance_to_the_next_conduction_band_of_its_spin_eV": 3.45, "hole_mass_mₑ": 19, "hole_masses_by_direction_mₑ": {"in the ab plane": 13, "along c": "over 50"}, "hole_density_of_states_mass_mₑ": 31, "effective_density_of_valence_states_at_300_K_per_cm3": 4.3e+21, "valence_top_at": "zone-boundary point k = (0.5, 0, 0.5)", "distance_to_the_next_valence_band_of_its_spin_eV": 0.72}, "structure": {"origin_choice": 2, "cell": {"a": 5.982, "c": 10.001}, "sites": [["Ag", "4a", 0, 0.25, 0.125], ["Sr", "4b", 0, 0.25, 0.625], ["F", "16f", 0.1348, 0.0679, 0.8403]], "relaxed_in": "r²SCAN", "starting_structure": "a calculated one from the Alexandria database"}, "ground_state": {"method": "r²SCAN", "program": "dft", "energy_above_hull_meV_per_atom": 85, "magnetic_order": "antiferromagnetic"}, "notes_on_the_results": {"notes": ["Holes, whose edge lies at the zone-boundary point k = (0.5, 0, 0.5): 12.9 mₑ in the ab plane and 210 along c, with a harmonic mean of 18.8. Their density-of-states mass, with all bands and valleys, is 30.8 mₑ. At the edge's own wavevector, the next band of its spin lies 0.86 eV lower. Among the states within 0.1 eV of the edge, that vertical distance falls to about 0.72 eV.", "The gap of these bands, 1.26 eV, is well under HSE06's, 3.00, so their edges may be other states than the real ones, or have other shapes.", "The remaining notes are on the crystal's structure and ground state.", "The crystal lies 85 meV per atom above another structure of this formula, one built by analogy with a form of SrCuF₄, in space group I4/mcm.", "Without a U, the gap in r²SCAN of a compound with moments on an open d shell can be several times too narrow."], "on_the_method": {"known_error": "We have no test on magnets or on bands as narrow as its electrons' and holes', whose masses depend strongly on the functional, and whose real carriers often hop as small polarons."}}, "run_times": {"this_property": ["r²SCAN single point with band energies, 5 runs (12 atoms, 245 k-points, spin-polarised): from 12 s (bands at 48 k-points) to 2.2 min (bands at 320 k-points) on 16 vCPUs, summing to 4.3 min.", "BoltzTraP2, band interpolation and Boltzmann transport (12 atoms, 4 bands, 226 irreducible k-points): 5 s on 4 vCPUs (Intel Xeon).", "Together these used 70 vCPU-minutes."]}}